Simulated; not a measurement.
{"formula": "RhPt3Al2", "space_group": "Pmc2_1", "property": "optical response and colour of a metal", "method": {"name": "r²SCAN", "program": "dft", "known_error": "In our tests on 21 metals, its reflectance near 633 nm missed the measured one by 4 percentage points in the median, but by 19 to 28 in copper, TiN and AuAl₂, and in an earlier test by 38 in VN."}, "notes": ["The spectrum is that of independent particles, without local fields or spin–orbit coupling. The free electrons' damping isn't calculated, but taken as 0.1 eV. The transitions between bands are smeared by 0.1 eV, and their lifetimes, which would smooth peaks and dips, are left out.", "A reflectance is a flat surface's at normal incidence, and the colour is that of its mirror reflection in daylight. They and ε are means over polarisations. The film is free-standing and has that mean ε, and the sunlight is AM1.5G. The sphere is far smaller than the wavelength, and a value for a range is a mean over photon energy.", "The lowest plasmon is taken as the first energy at which ε₁ rises through zero with an ε₂ under 2, or under 5 if that zero is sharp. The strongest peak of energy loss can lie far higher. Over 8 eV ε₁ often grazes zero, so the plasmon can be many eV wide, and another zero could have counted. Its energy hasn't been tested against measurement."], "structure": {"cell": {"a": 4.073, "b": 7.835, "c": 5.381}, "sites": [["Rh", "2a", 0, 0.0341, 0], ["Pt", "2a", 0, 0.3163, 0.3729], ["Pt", "2b", 0.5, 0.1803, 0.7041], ["Pt", "2b", 0.5, 0.4635, 0.078], ["Al", "2a", 0, 0.3461, 0.8542], ["Al", "2b", 0.5, 0.143, 0.2268]], "relaxed_in": "r²SCAN", "starting_structure": "a guess, made by putting other elements into another crystal's structure, and relaxing or resizing it with learned potentials"}, "values": {"unscreened_plasma_energy_of_free_electrons_eV": 3.38, "least_unscreened_plasma_energy_over_polarisations_eV": 2.92, "polarisation_of_plasmon_and_onset": "along b", "lowest_plasmon_eV": 21.73, "interband_onset_eV": null, "reflectance_percent": {"450 nm": 55, "550 nm": 59, "633 nm": 60, "650 nm": 60}, "permittivity_at_633_nm": {"ε1": -2.9, "ε2": 25}, "interband_ε2": {"0.5 eV": 78, "0.75 eV": 45, "1 eV": 44, "1.25 eV": 30, "1.5 eV": 31, "2 eV": 24, "3 eV": 12, "5 eV": 6.7}, "plasmonic_quality_−ε1/ε2_at_633_nm": 0.12, "colour_CIELAB": {"L*": 81, "a*": 0, "b*": 4, "C*": 4}, "sunlight_absorbed_by_an_opaque_piece_percent": 39, "daylight_through_a_10_nm_film_percent": 21, "width_of_hyperbolic_range_eV": 0.0, "absorption_of_a_small_sphere_in_water_um2_per_um3": {"400 to 700 nm": 16, "700 to 1350 nm": 4.1}, "mean_interband_ε2_from_800_to_2500_nm": 42}, "ground_state": {"method": "r²SCAN", "program": "dft", "energy_above_hull_meV_per_atom": 10, "magnetic_order": "none"}, "notes_on_the_results": {"notes": ["The free electrons' plasma energy is 3.38 eV (2.9 along a, 4.1 along b and 3.0 along c). The plasmon is given for light polarised along b, where the crystal conducts best. That polarisation's ε₁ first rises through zero at 4.79 eV, but with an ε₂ of 5.0 that is too damped to count as a plasmon. With such a loss a zero counts only if its width is under a fifth of its energy, and this one's width is 1.63 eV. The lowest zero that is sharp, or has little loss, is the plasmon at 21.73 eV.", "For light polarised along b, the ε₂ of the transitions between bands is already over 1 at 0.3 eV, the lowest energy that is looked at, so no onset is given. A clear window, in which it stays under 1 just above the plasmon, is looked for only where the plasmon lies under 5 eV.", "At 633 nm, by axis, ε is −1.0 + 28i along a, −11 + 22i along b and 2.9 + 24i along c. Depending on the polarisation, it reflects 60% along a, 66% along b and 55% along c, a contrast of 11 points.", "The absorption of a small sphere of it in water has no strong, clear peak between 0.5 and 5 eV, but rises to 57 μm² per μm³ by 5 eV. The sphere's plasmon needs ε₁ near −3.5 and a small ε₂.", "From 0.62 eV to 2.13 eV, ε₁ is negative for one polarisation and positive for another, and that is the widest of several such stretches. But to count as hyperbolic it has to be larger in size than ε₂ in both, and no such range is 0.05 eV wide. Within that stretch it comes nearest at 1.25 eV, where ε is 14 + 30i along a, −16 + 32i along b and −1.2 + 31i along c."]}, "run_times": {"this_property": ["r²SCAN single point with independent-particle optics (12 atoms, 336 k-points, 168-point k-mesh for the optics, 173 bands, k·p interpolation between the k-points): 2.7 min on 4 vCPUs (AMD EPYC)."]}}